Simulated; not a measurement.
{"compound": "Sn(StBu)4", "formula": "C16H36S4Sn", "g_per_mol": 475.4, "ligands_with_charges_guessed_from_their_bond_lengths": {"StBu": "CC(C)(C)[S-], bound by 1 S"}, "crystal": "The start is a measured structure (at 293 K, Barone et al., 2001, doi:10.1039/b010157p; COD 7010531). As it's used here, it's in P-42_1c and is made of molecules, with 2 C16H36S4Sn in a primitive cell.", "method": "Plane-wave PAW DFT in VASP 6.6.1, at 520 eV, without spin–orbit coupling. rev-vdW-DF2 relaxed the crystal, with its cell and in its starting symmetry unless a mode at Γ proved clearly unstable, and the free molecule. r²SCAN-D4, r²SCAN+rVV10 and, in all but the dearest crystals, PBE0-D4 are single points on those structures. The compound is taken to stay this crystal and to evaporate whole: melting, other crystal forms, the loss of a ligand and decomposition weren't calculated, so a value doesn't show that it can be sublimed. Each molecule is in a cube that keeps it over 9 Å from its images, with a dipole correction. The crystal's k-mesh is 2×2×2 for its energies, in a primitive cell of 9.2×11.1×11.1 Å, and repeats over at least 10.5 Å for its relaxation. PBE0's exact exchange is cut off at 7 Å in both phases. No larger or smaller molecule was tried in the vapour. Every method shares rev-vdW-DF2's harmonic vibrations. The crystal has no thermal expansion or disorder, which overstates the entropy of sublimation and the pressure. The gas is ideal, with one conformer and any mirror image. Above its melting point the real pressure is the liquid's, which is lower. The vibrations come from finite differences, of 0.015 Å in the gas and 0.015 Å in the crystal, in a cell of 228 atoms at one k-point, with Phonopy and no dipole–dipole correction. Imaginary modes count as real, and none as under 8 cm⁻¹. By our own approximation, each group that can turn has a weak further spring, so that its entropy tends to a free rotor's and doesn't grow without limit.", "known_errors": ["In a check against measurements, rev-vdW-DF2 met our marks for enthalpies and temperatures, but missed our mark for changes between like compounds. They're mostly halides, carbonyls, cyclopentadienyls and β-diketonates, with no amide or alkoxide. Some vibrations, single points and gases' shapes were redone after its first scores.", "On 69 measured crystals the enthalpy's mean error was 13% in rev-vdW-DF2, 13% in r²SCAN-D4, 19% in r²SCAN+rVV10 and 11% in PBE0-D4, with biases of +8%, +3%, +17% and +3%. Part of that is the measurements', as two of one compound differ by 13% on average, in the 39 that have several. In rev-vdW-DF2 the change between 92 like pairs was off by 14 kJ/mol (81% of its mean size), with the right sign in 40 of the 53 changes of 10 kJ/mol or more.", "On 29, the kelvins at which a measured pressure is reached were off by 8%, 12%, 8% and 12%, in that order of methods, and the pressures by a mean 1.0, 1.6, 1.0 and 1.7 powers of ten. For the 16 metal-organics, hypothetical packings included, log10 of the calculated pressure over the measured one averaged +1.2, +1.9, +0.1 and +2.4, and 9 M(acac)3's entropies of sublimation were 12 to 20% too high, which r²SCAN+rVV10's high enthalpies offset.", "Hypothetical packings were off by 24% in 25 enthalpies and 15% in 6 temperatures, in rev-vdW-DF2. The worst temperature, ZrBr4's, was off by -44%.", "A second DFT program, our DFT code, repeated 44 early crystals' static energies on the same structures. It differed by a mean 1.5% in r²SCAN+rVV10, but was always lower in rev-vdW-DF2: by 4 to 7% for compounds with carbon, and by up to 18% for halides.", "In small crystals, 680 eV (six tested) or finer grids (five) moved the static energies by 0.6% at most. Another 3 Å on the least vacuum and the mesh's least repeat (eleven) moved them by up to 0.3%, or 2% in SbI3. A larger cell for the vibrations moved six crystals' entropies by up to 1.6%, and their lowest optical modes by up to 7%, but in 39 whose first cell had forces of over 0.04 eV/Å it moved the entropy by up to 6%, and in 17 of those a low mode by 10 to 58%. ", "For a random 30 early molecules of over 35 atoms, a longer search of the gas's shapes, from another seed, gained at most 0.6 kJ/mol (0.3% of the static energy). "], "spin": {"net_unpaired_electrons": "0", "about": "No other spin of the crystal's own molecule was calculated."}, "sublimation": [{"change": "Sn(StBu)4, crystal → Sn(StBu)4, gas", "static_energy_kJ_per_mol": {"rev-vdW-DF2": 143.0, "r²SCAN-D4": 118.4, "r²SCAN+rVV10": 136.8, "PBE0-D4": 118.3, "range": "24.7 kJ/mol, 19% of their mean size"}, "enthalpy_at_298_K_kJ_per_mol": {"rev-vdW-DF2": 139.5, "r²SCAN-D4": 114.9, "r²SCAN+rVV10": 133.3, "PBE0-D4": 114.8, "range": "24.7 kJ/mol, 20% of their mean size"}, "entropy_at_298_K_and_1_bar_J_per_mol_K": 241, "zero_point_change_kJ_per_mol": -1.4}], "vapour_pressure_over_the_crystal": {"°C": [25, 150, 200, 250], "log10_Pa": {"r²SCAN-D4": [-2.5, 3.4, 4.8, 6.0], "r²SCAN+rVV10": [-5.8, 1.1, 2.8, 4.2], "PBE0-D4": [-2.5, 3.4, 4.8, 6.0]}, "K_at_which_it_is_133_Pa_(1_Torr)": {"rev-vdW-DF2": 474, "r²SCAN-D4": 389, "r²SCAN+rVV10": 452, "PBE0-D4": 388, "range": "86 K, 20% of their mean size"}}, "parts_of_the_first_static_energy_kJ_per_mol": {"parting_the_rigid_molecules_in_rev-vdW-DF2": 147.5, "their_relaxing_in_the_gas_in_rev-vdW-DF2": -4.5, "the_D4_term_of_r²SCAN-D4": 85.6, "the_D4_term_of_PBE0-D4": 135.0}, "in_rev-vdW-DF2": {"mean_bonds_Å": {"measured": {"Sn–S": 2.397}, "relaxed_crystal": {"Sn–S": 2.443}, "gas": {"Sn–S": 2.436}}, "crystal": {"density_g_per_cm3": 1.407, "short_contacts_between_molecules_Å": {"H···H": 2.34, "S···H": 3.11, "C···H": 3.05}, "lowest_optical_modes_at_Γ_cm-1": "29 29 37 38 45 45 48 49 52 52 53 58", "space_group": "P-42_1c", "hall_symbol": "P -4 2n", "cell_Å_and_degrees": [11.058, 11.058, 9.175, 90.0, 90.0, 90.0], "fractional_sites": "Sn 0.0000 0.0000 0.0000; S 0.1526 0.8898 0.8607; C 0.1655 0.0797 0.6576; C 0.3241 0.0771 0.8553; C 0.3261 0.9194 0.6589; C 0.2457 0.0006 0.7538; H 0.1036 0.1365 0.7222; H 0.1110 0.0238 0.5832; H 0.2231 0.1403 0.5918; H 0.3795 0.0191 0.9263; H 0.2684 0.1365 0.9243; H 0.3846 0.1352 0.7899; H 0.2725 0.8619 0.5853; H 0.3846 0.8607 0.7257; H 0.3847 0.9778 0.5916"}, "gas": {"Sn(StBu)4": {"search": "The learned potential OrbMol-v2 relaxed 40 shaken starts, with any groups turned, and no other isomer tried. DFT relaxed the shape that it has in the crystal's start, and the potential's lowest. They ended within 0.3 kJ/mol.", "ligand_atoms_at_bonding_distance": "Sn has 4 S", "dipole_D": 0.01, "symmetry_within_0.3_Å": {"symmetry_number": 2}, "lowest_modes_cm-1": "23 25 31 31 33 42 55 55 56 70 70 78", "structure_Å": "Sn 0.000 0.000 0.000; S -0.457 -2.065 -1.208; S -0.117 2.028 -1.343; S -1.711 0.199 1.722; S 2.285 -0.162 0.829; C 1.478 -1.123 -3.035; C 2.128 -3.061 -1.560; C 0.422 -3.377 -3.379; C -2.642 1.049 -2.139; C -2.610 3.030 -0.582; C -1.849 3.285 -2.965; C -0.471 -2.070 2.855; C -2.723 -2.403 1.773; C -2.533 -1.107 3.919; C 3.205 2.434 0.369; C 3.960 1.199 2.425; C 1.635 2.145 2.320; C 0.995 -2.398 -2.345; C -1.919 2.339 -1.758; C -1.845 -1.456 2.592; C 2.768 1.515 1.511; H 1.933 -0.421 -2.319; H 0.655 -0.608 -3.552; H 2.250 -1.384 -3.779; H 2.941 -3.342 -2.252; H 1.776 -3.971 -1.051; H 2.546 -2.379 -0.806; H -0.387 -2.912 -3.961; H 0.029 -4.285 -2.897; H 1.224 -3.678 -4.074; H -2.742 0.369 -1.279; H -2.117 0.514 -2.944; H -3.660 1.293 -2.488; H -2.080 3.952 -0.298; H -2.661 2.371 0.297; H -3.643 3.297 -0.867; H -1.293 4.203 -2.722; H -2.873 3.572 -3.257; H -1.364 2.800 -3.824; H 0.026 -2.368 1.918; H 0.188 -1.372 3.391; H -0.592 -2.979 3.469; H -3.707 -1.954 1.571; H -2.252 -2.657 0.812; H -2.878 -3.341 2.335; H -1.909 -0.435 4.526; H -3.507 -0.623 3.750; H -2.706 -2.035 4.490; H 4.011 1.973 -0.222; H 2.366 2.665 -0.304; H 3.579 3.386 0.784; H 4.771 0.704 1.869; H 4.355 2.141 2.841; H 3.661 0.548 3.259; H 0.783 2.420 1.679; H 1.273 1.466 3.105; H 2.002 3.070 2.798"}}}, "run_times": ["r²SCAN single point on a molecule, to choose its spin, in VASP (57 atoms): 75 s on 16 vCPUs (AMD EPYC).", "rev-vdW-DF2 relaxation of a crystal and its cell in VASP (114 atoms): 440 s on 16 vCPUs (AMD EPYC).", "rev-vdW-DF2 force constants of a crystal by finite differences in VASP, 3 runs (228 atoms): 1,774 to 2,341 s each on 32 vCPUs (AMD EPYC).", "phonons and free energies from the force constants, in Phonopy (114 atoms): 3 s on 4 vCPUs (Intel Xeon).", "single points on a crystal, up to r²SCAN+rVV10, in VASP (114 atoms): 186 s on 16 vCPUs (AMD EPYC).", "single points on a crystal, up to PBE0, in VASP (114 atoms): 1,433 s on 16 vCPUs (AMD EPYC).", "rev-vdW-DF2 single point on a molecule in its crystal's shape, in VASP (57 atoms): 178 s on 16 vCPUs (Intel Xeon).", "a search of a molecule's shapes, with the learned potential OrbMol-v2 (57 atoms): 156 s on 8 vCPUs (AMD EPYC).", "rev-vdW-DF2 relaxation of a molecule in VASP, 2 runs (57 atoms): 389 to 895 s each on 16 vCPUs (AMD EPYC).", "rev-vdW-DF2 force constants of a molecule by finite differences in VASP, 3 runs (57 atoms): 1,605 to 1,828 s each on 16 vCPUs (AMD EPYC).", "single points on a molecule, up to r²SCAN+rVV10, in VASP (57 atoms): 536 s on 16 vCPUs (AMD EPYC).", "single points on a molecule, up to PBE0, in VASP (57 atoms): 872 s on 16 vCPUs (AMD EPYC)."]}